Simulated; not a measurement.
{"material": "amorphous SiO₂/largely crystalline HfO₂ with an oxide layer of 75% Tb and 25% Sc", "family": "dipole layers between amorphous silica and largely crystalline hafnia", "design": {"dopant": "Sc", "codopant": "Tb", "share": 75}, "added_cations_1e14_per_cm2": {"Sc": 1.81, "Tb": 5.44}, "method": "Learned potentials made this structure. NEP89 quenched the two films, and PET-MAD relaxed them, and then, with every mass set to 25 u, melted the middle of the stack at 5000 K, held it at 3200 K for 4.5 ps, cooled it to 1400 K in 9 ps and then to 100 K, and relaxed it. r²SCAN in our DFT code at 500 eV (PAW, Γ point, dipole correction) then relaxed it for up to 12 steps, towards 0.12 eV/Å. Atoms tagged 0 stayed where the potentials put them, and those tagged 2 moved as one body. The undoped stacks' and crystalline oxides' values were calculated beforehand in our DFT code, with the same PAW files. A threshold shift is the vacuum step of a blank, which is the same stack with a layer of HfO₂, less this stack's. The learned potential is poor for open 4f shells, so it melted Y in place of Tb, and only the DFT relaxation tells the two apart. There Tb is trivalent, with its 4f electrons held in the core, so their levels are left out of the gap.", "check_against_measurements": "This method missed its check: for six elements, differences between mean shifts were 0.32 V off, where 0.25 was allowed and predicting no change gives 0.44. That supports a large change's direction, and not its size. The other quantities are unchecked. Measured with Sc alone, in other stacks: −0.05 V for a whole film of its oxide, with fixed charge taken out (Adachi et al., ECS Transactions 11(4), 157, 2007). No measured shift was compared for Tb.", "limits": "There is no silicon channel, gate metal or fixed charge, and the layer was put at the interface by hand. The potentials have no explicit long-range electrostatics. PET-MAD's energies favour large dipoles more than r²SCAN's do, so it probably exaggerates differences between layers. The slab's free faces can set its gap. The melt's height is fixed by an assumed volume for each oxide, which the added thickness mostly repeats.", "note": "This is one small glass. Its step scatters from glass to glass by 0.6 to 1.2 V, depending on the layer, so only the mean of many is a prediction. A state's shares are as our DFT code divides it among the atoms, and another division would give other shares.", "caution": "Some of these results are doubtful; see the notes after them.", "zero_of_the_shifts": "The blank only adds HfO₂ to HfO₂, which should shift nothing, yet its vacuum step lies 0.26 ± 0.05 V from that of the stack with no layer, for an unknown cause. So the zero of these shifts is unsure by about that much, and those from the blank were mostly more negative than the measured ones. This layer's mean shift is negative from the blank and positive from the stack with no layer, so the calculation doesn't show which way it moves a threshold.", "threshold_shift_of_all_cells_V": {"mean": -0.254, "standard_error": 0.078, "cells": 127, "mean_from_the_stack_with_no_layer": 0.014}, "r2SCAN": {"vacuum_step_hafnia_less_silica_eV": -3.25, "slab_gap_eV": 2.616, "highest_filled_state_shares": {"Si": 0.03, "O": 0.95, "Hf": 0.0, "Tb": 0.03, "Sc": 0.0}, "lowest_empty_state_shares": {"Si": 0.0, "O": 0.41, "Hf": 0.57, "Tb": 0.01, "Sc": 0.01}, "threshold_shift_V": 1.742, "largest_force_left_eV_per_angstrom": 1.012, "dopants": {"Sc": {"effective_coordination_number": 5.45, "oxygen_bond_angstrom": 2.144, "share_of_its_oxygens_on_Si": 0.33, "share_of_its_oxygens_on_Hf": 0.75}, "Tb": {"effective_coordination_number": 5.14, "oxygen_bond_angstrom": 2.279, "share_of_its_oxygens_on_Si": 0.71, "share_of_its_oxygens_on_Hf": 0.5}}, "Si_O_Si_bridges": 36, "oxygens_on_one_Si": 24, "O_O_bonds": 0}, "structure_from_the_learned_potentials": {"cell_angstrom": [10.5, 10.5, 29.0], "elements": "Si O O O O O O Si O Si O O Si O Si Si O O O O O O O Si O Si Si Si O Si O O Si O Si O O O Si Si O O O O O O Si Si O O O O O O Si Si O O O O O Si Si O O O O Si O Si O Si O Hf Hf O Hf Hf Hf O O Hf Hf O O Hf Hf O Hf O O O O O O O Hf O Hf Hf O O O Hf O O O O O O Hf O O Hf O O O Hf O O O Hf O O O Hf O Hf O O O O O O O Hf Hf O Hf Hf O O O O O O O Tb O O Tb O O O Sc Tb Sc Tb O O Tb O Tb O", "tags": "00010101010100010110011010101001110000010110100111100011001011001011111012222121222122121121212221111221221122111111122222211221112121211221211111111111111111111111", "positions_angstrom": [[4.192, 7.309, 6.138], [10.113, 2.678, 6.814], [5.676, 0.878, 5.016], [3.164, 4.838, 12.517], [7.445, 2.252, 6.522], [3.09, 10.135, 10.903], [2.158, 2.069, 6.293], [4.284, 9.068, 11.287], [2.629, 6.923, 5.911], [0.417, 3.091, 14.941], [1.363, 6.406, 8.239], [2.475, 4.873, 10.266], [7.486, 5.762, 8.473], [6.693, 7.176, 8.359], [5.198, 10.013, 5.835], [8.405, 0.315, 9.695], [8.448, 8.192, 6.272], [7.813, 5.036, 9.891], [10.484, 5.003, 9.984], [10.499, 6.681, 5.871], [5.989, 3.708, 5.148], [4.193, 2.178, 10.556], [1.619, 8.927, 14.858], [3.377, 1.341, 7.088], [10.48, 8.813, 12.851], [1.363, 6.176, 6.611], [6.654, 0.284, 12.224], [5.959, 2.256, 5.898], [0.548, 1.631, 19.295], [1.162, 3.162, 6.974], [6.44, 9.789, 6.856], [9.494, 4.179, 12.047], [1.382, 4.973, 9.14], [9.67, 0.135, 10.635], [8.837, 1.728, 7.119], [5.156, 6.067, 5.779], [8.263, 9.516, 8.675], [6.666, 4.734, 7.518], [5.213, 7.354, 8.976], [5.614, 2.234, 14.413], [4.788, 8.552, 5.232], [4.294, 6.151, 14.246], [4.892, 5.956, 9.628], [4.737, 2.256, 6.998], [7.101, 0.576, 10.671], [1.644, 3.34, 8.53], [6.424, 5.077, 5.924], [5.813, 5.362, 13.868], [3.77, 7.683, 12.036], [0.454, 2.312, 13.537], [9.603, 3.862, 15.517], [8.926, 6.031, 7.789], [8.643, 1.626, 8.726], [3.774, 10.405, 6.504], [0.162, 4.915, 19.479], [9.089, 5.261, 10.932], [4.245, 7.67, 7.736], [7.83, 5.786, 5.424], [5.085, 8.627, 9.965], [1.404, 4.589, 6.288], [5.824, 3.883, 14.596], [0.781, 7.927, 13.914], [8.938, 6.659, 6.278], [8.978, 0.225, 6.506], [7.819, 9.974, 12.99], [2.813, 1.052, 8.586], [1.048, 2.091, 16.089], [2.98, 1.202, 10.225], [1.643, 1.753, 11.043], [3.281, 6.399, 12.913], [8.881, 6.721, 11.572], [8.029, 9.513, 7.064], [4.159, 6.076, 19.804], [9.626, 1.485, 23.557], [4.378, 9.318, 22.456], [0.879, 7.879, 23.981], [6.127, 1.483, 23.558], [8.135, 4.08, 18.095], [9.626, 6.734, 23.556], [9.074, 4.584, 19.744], [2.628, 8.202, 22.164], [7.876, 9.321, 22.459], [2.627, 6.731, 23.553], [7.107, 8.73, 16.064], [0.874, 5.439, 23.923], [0.877, 4.068, 22.454], [9.851, 8.319, 19.375], [7.872, 5.441, 23.93], [4.554, 9.478, 18.425], [9.279, 10.169, 18.859], [7.878, 2.633, 23.983], [0.186, 4.654, 17.884], [6.127, 2.954, 22.168], [10.058, 7.096, 14.682], [7.878, 7.883, 23.984], [4.376, 7.88, 23.982], [7.875, 4.071, 22.457], [4.44, 8.664, 20.416], [10.461, 5.662, 16.128], [7.403, 0.09, 16.614], [10.494, 7.871, 17.545], [2.627, 2.951, 22.162], [4.375, 2.63, 23.982], [6.14, 7.125, 20.089], [7.872, 0.192, 23.932], [9.615, 0.232, 21.972], [6.2, 3.143, 18.166], [6.85, 6.415, 14.585], [0.879, 2.63, 23.981], [2.622, 0.227, 21.971], [4.742, 4.606, 18.498], [3.372, 3.631, 17.355], [5.896, 7.941, 18.28], [1.834, 8.536, 16.795], [8.768, 2.184, 17.934], [1.92, 6.448, 16.36], [5.328, 9.814, 12.262], [0.877, 9.318, 22.455], [9.626, 8.206, 22.168], [6.122, 0.231, 21.972], [0.874, 0.189, 23.925], [4.377, 4.069, 22.455], [2.624, 5.477, 21.97], [1.519, 10.402, 17.434], [0.68, 6.451, 19.793], [6.127, 6.731, 23.556], [6.121, 5.48, 21.97], [5.898, 1.832, 19.627], [3.938, 0.906, 18.965], [2.926, 8.091, 18.461], [4.377, 0.188, 23.927], [6.335, 0.21, 18.428], [6.128, 8.204, 22.168], [4.422, 3.278, 20.198], [9.614, 5.481, 21.971], [6.69, 6.867, 16.618], [10.38, 1.003, 17.362], [9.626, 2.956, 22.168], [2.627, 1.482, 23.555], [2.56, 7.292, 20.199], [4.376, 5.438, 23.926], [0.99, 8.92, 20.383], [7.631, 2.264, 20.389], [1.132, 3.963, 20.355], [7.957, 7.996, 20.215], [4.961, 5.747, 16.796], [1.764, 6.783, 13.33], [8.367, 7.888, 13.227], [9.238, 0.188, 16.006], [6.41, 1.409, 15.588], [1.159, 3.834, 11.859], [4.037, 2.024, 14.706], [8.369, 5.773, 16.918], [1.399, 4.42, 14.939], [3.204, 5.057, 15.796], [3.171, 1.375, 16.515], [9.296, 1.318, 20.083], [0.31, 0.414, 12.265], [6.642, 5.508, 18.951], [3.848, 9.7, 16.626], [2.443, 2.029, 20.087], [5.938, 5.268, 12.313], [4.623, 4.288, 10.829], [6.203, 1.69, 12.988]]}, "structure_after_r2SCAN": {"cell_angstrom": [10.5, 10.5, 29.0], "elements": "Si O O O O O O Si O Si O O Si O Si Si O O O O O O O Si O Si Si Si O Si O O Si O Si O O O Si Si O O O O O O Si Si O O O O O O Si Si O O O O O Si Si O O O O Si O Si O Si O Hf Hf O Hf Hf Hf O O Hf Hf O O Hf Hf O Hf O O O O O O O Hf O Hf Hf O O O Hf O O O O O O Hf O O Hf O O O Hf O O O Hf O O O Hf O Hf O O O O O O O Hf Hf O Hf Hf O O O O O O O Tb O O Tb O O O Sc Tb Sc Tb O O Tb O Tb O", "tags": "00010101010100010110011010101001110000010110100111100011001011001011111012222121222122121121212221111221221122111111122222211221112121211221211111111111111111111111", "positions_angstrom": [[4.192, 7.309, 6.138], [10.113, 2.678, 6.814], [5.676, 0.878, 5.016], [3.509, 4.696, 12.472], [7.445, 2.252, 6.522], [3.104, 10.146, 10.968], [2.158, 2.069, 6.293], [4.338, 9.069, 11.269], [2.629, 6.923, 5.911], [0.827, 2.885, 14.976], [1.363, 6.406, 8.239], [2.538, 4.857, 10.27], [7.486, 5.762, 8.473], [6.693, 7.176, 8.359], [5.198, 10.013, 5.835], [8.526, 0.289, 9.692], [8.448, 8.192, 6.272], [7.863, 5.024, 9.875], [10.542, 5.012, 10.019], [10.499, 6.681, 5.871], [5.989, 3.708, 5.148], [4.416, 2.024, 10.455], [2.204, 8.547, 14.532], [3.377, 1.341, 7.088], [10.722, 8.76, 12.822], [1.363, 6.176, 6.611], [6.678, 0.291, 12.267], [5.959, 2.256, 5.898], [1.615, 1.225, 18.961], [1.162, 3.162, 6.974], [6.44, 9.789, 6.856], [9.553, 4.196, 12.077], [1.42, 4.969, 9.151], [9.812, 0.132, 10.633], [8.837, 1.728, 7.119], [5.156, 6.067, 5.779], [8.263, 9.516, 8.675], [6.666, 4.734, 7.518], [5.213, 7.354, 8.976], [5.562, 2.279, 14.203], [4.788, 8.552, 5.232], [4.644, 6.166, 14.037], [4.894, 5.997, 9.689], [4.737, 2.256, 6.998], [7.289, 0.415, 10.785], [1.644, 3.34, 8.53], [6.424, 5.077, 5.924], [6.078, 5.302, 13.623], [3.876, 7.673, 11.989], [0.649, 2.22, 13.523], [10.068, 3.669, 15.694], [8.926, 6.031, 7.789], [8.643, 1.626, 8.726], [3.774, 10.405, 6.504], [0.896, 4.664, 19.459], [9.131, 5.238, 10.927], [4.245, 7.67, 7.736], [7.83, 5.786, 5.424], [5.114, 8.674, 9.928], [1.404, 4.589, 6.288], [5.889, 3.883, 14.461], [1.104, 7.741, 13.697], [8.938, 6.659, 6.278], [8.978, 0.225, 6.506], [7.704, 10.144, 13.432], [2.813, 1.052, 8.586], [1.543, 1.837, 15.991], [3.104, 1.2, 10.187], [1.834, 1.872, 11.006], [3.512, 6.29, 12.77], [8.939, 6.72, 11.545], [8.029, 9.513, 7.064], [5.093, 5.786, 19.567], [10.672, 1.184, 23.317], [5.424, 9.017, 22.216], [1.925, 7.578, 23.741], [7.172, 1.182, 23.318], [9.132, 3.867, 17.777], [10.672, 6.433, 23.316], [9.836, 4.133, 19.727], [3.674, 7.901, 21.924], [8.921, 9.02, 22.22], [3.673, 6.43, 23.313], [7.716, 8.34, 15.534], [1.919, 5.138, 23.683], [1.923, 3.767, 22.215], [10.824, 8.043, 19.169], [8.918, 5.14, 23.69], [5.435, 9.146, 18.092], [10.256, 9.896, 18.784], [8.924, 2.332, 23.743], [0.764, 4.572, 17.835], [7.173, 2.653, 21.928], [10.462, 6.942, 14.579], [8.924, 7.582, 23.744], [5.422, 7.578, 23.742], [8.921, 3.77, 22.218], [5.446, 8.385, 20.132], [11.163, 5.644, 16.056], [7.663, -0.168, 15.546], [11.367, 7.528, 17.323], [3.673, 2.65, 21.923], [5.42, 2.329, 23.742], [7.104, 6.846, 19.822], [8.918, -0.109, 23.692], [10.661, -0.069, 21.732], [7.2, 2.954, 17.682], [7.287, 6.132, 14.319], [1.925, 2.329, 23.741], [3.668, -0.074, 21.731], [5.645, 4.317, 18.25], [4.134, 3.272, 17.268], [6.839, 7.686, 18.01], [2.806, 8.212, 16.413], [9.825, 2.0, 17.937], [2.696, 6.136, 16.122], [5.395, 9.788, 12.273], [1.923, 9.017, 22.215], [10.671, 7.905, 21.928], [7.168, -0.07, 21.732], [1.919, -0.112, 23.685], [5.422, 3.768, 22.215], [3.669, 5.176, 21.73], [2.158, 10.013, 16.931], [1.576, 6.164, 19.688], [7.173, 6.43, 23.317], [7.167, 5.179, 21.73], [6.874, 1.464, 18.929], [4.877, 0.529, 18.679], [3.801, 7.808, 18.198], [5.423, -0.113, 23.688], [7.116, -0.093, 17.573], [7.174, 7.903, 21.928], [5.511, 2.916, 19.854], [10.66, 5.18, 21.731], [7.361, 6.551, 16.362], [10.93, 0.52, 17.134], [10.672, 2.654, 21.928], [3.673, 1.181, 23.315], [3.498, 7.018, 19.948], [5.422, 5.136, 23.686], [2.016, 8.621, 20.154], [8.406, 1.511, 20.053], [1.983, 3.657, 20.132], [8.95, 7.63, 19.973], [5.626, 5.482, 16.584], [1.883, 6.49, 12.98], [8.626, 7.861, 13.253], [9.562, 0.172, 15.708], [6.158, 1.285, 15.356], [1.257, 3.936, 11.932], [3.964, 2.314, 14.516], [9.106, 5.731, 16.73], [1.799, 4.222, 14.863], [3.851, 4.548, 15.537], [3.738, 1.097, 16.338], [10.321, 1.226, 19.871], [0.698, 0.378, 12.142], [7.524, 5.228, 18.691], [4.604, 9.347, 16.29], [3.446, 1.79, 19.782], [6.236, 5.054, 12.101], [4.777, 4.169, 10.689], [6.168, 1.775, 12.794]]}, "notes_on_the_results": {"known_limit": "Where our DFT code holds a lanthanide's 4f shell in the core, it uses pslibrary's PAW files with an added f projector. That projector was set by agreement with VASP, so a repeat in VASP isn't wholly independent. "}, "run_times": ["melt and quench of 2 cells with the learned potential PET-MAD, 64 runs (164 atoms): 1,965 to 4,419 s each on 4 vCPUs (AMD EPYC, Intel Xeon).", "r²SCAN relaxation in our DFT code, 128 runs (164 atoms): 109 to 863 s each on 16 vCPUs (AMD EPYC, Intel Xeon).", "HSE06 single point in our DFT code, 4 runs (164 atoms): 542 to 845 s each on 16 vCPUs (AMD EPYC, Intel Xeon)."]}